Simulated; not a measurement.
{"material": "monolayer WSSe (Se side down) on ZrSiSe", "family": "contacts to monolayer semiconductors", "design": {"channel": "Se-down-WSSe", "contact": "ZrSiSe", "face": null}, "system": "monolayer WSSe (Se side down) on ZrSiSe", "channel": "WSSe (Se side down)", "contact": "ZrSiSe", "contact_structure": "ZrSiS type", "contact_face": "(001)", "method": "One unstrained sheet on a slab of the contact, relaxed in r²SCAN+rVV10 by our DFT code, with 0.1 eV of Gaussian smearing, from a structure that the learned potential PET-MAD had chosen and relaxed. The free sheet's HSE06 band edges, with spin–orbit shifts from r²SCAN in VASP, are placed by the electrostatic potential at the sheet's innermost atoms. The values are the cells' weighted mean.", "check_against_measurements": {"summary": "Against published spectra of 18 monolayers on clean conductors (such as those of Bruix et al.), hole barriers were 0.20 eV off (root mean square, and 0.64 at worst), and the change from one channel to another 0.13 eV off, while three monolayer transistors' electron barriers (Xing et al. and Liu et al.) were 0.16 to 0.63 eV under the calculated ones. The change from one contact to another is much less sure: in those spectra it was 0.23 eV off, no better than predicting no change (0.20), and in devices, mostly of thicker flakes that were calculated as one sheet, it was 0.34 eV off against 0.42, a gain that rests on one laboratory's series, with only 5 of 14 large calculated changes measured at half their size or more. One more measured contact gave no result, as its relaxation didn't settle. A later comparison, with one spectrum each of MoSSe, WSSe, PtTe₂, phosphorene, arsenene and PbI₂ (such as that of Sakano et al.), was worse: their hole barriers were 0.38 eV off (0.73 for phosphorene), and a change of channel 0.41 eV, against 0.73 for predicting none. Beyond those, only the dichalcogenides of Mo and W, PtSe₂, InSe and GaSe were compared. The other properties, the metallic compounds and most of the other contacts weren't.", "properties": {"electron barrier": {"bar": "missed, with an error of 0.23 eV in a change of contact in spectra, against 0.20 for predicting no change, though it met the bar in devices and, over all the spectra, for a change of channel", "least_change_taken_as_resolved": "0.45 eV"}, "hole barrier": {"bar": "missed, with an error of 0.23 eV in a change of contact in spectra, against 0.20 for predicting no change, though it met the bar in devices and, over all the spectra, for a change of channel", "least_change_taken_as_resolved": "0.45 eV"}}, "failed": {"a barrier's change between two contacts, against spectra": "an error in a change of 0.23 eV, against a bar of 0.40 and 0.20 for predicting no change, though it beat that against devices"}}, "limits": "This is an ideal, clean and static contact to an undoped sheet, unlike a metal that is evaporated straight onto one. The free sheet's edges are moved rigidly, which leaves out the contact's screening of the gap and the mixing of their states. Barriers read from transistors can be far lower. Only pure Fe, Co and Ni have spin, and no charge density wave is looked for, though a contact's free top layer can relax into one. The sheet can shift one thin slab's work function by up to about 0.3 eV.", "notes": ["its edges are moved with the potential at its middle, so once carriers enter a band that lies on one side, the barriers can be off by about 0.3 eV"], "definitions": "The electron barrier is the sheet's conduction edge less the Fermi level, and the hole barrier the Fermi level less its valence edge. The spacing is between the two facing planes of atoms. The work of separation parts the two without letting either relax.", "free_sheet": {"structure": "Janus 2H", "lattice_A": [3.233, 3.233], "ionisation_energy_eV": 5.216, "electron_affinity_eV": 3.286}, "values": {"electron_barrier_eV": 1.624, "hole_barrier_eV": 0.306, "work_function_of_slab_underside_eV": 4.915, "vacuum_level_change_on_adding_sheet_eV": 0.719, "rigid_work_of_separation_J_per_m2": 0.294, "spacing_between_outer_planes_A": 3.479}, "cells": [{"contact_thickness": "2 layers", "contact_strains": [0.0206, -0.0119], "area_A2": 144.83, "weight": 1, "values": {"electron_barrier_eV": 1.624, "hole_barrier_eV": 0.306, "work_function_of_slab_underside_eV": 4.915, "vacuum_level_change_on_adding_sheet_eV": 0.719, "rigid_work_of_separation_J_per_m2": 0.294, "spacing_between_outer_planes_A": 3.479}, "largest_force_eV_per_A": 0.003, "structure_from_learned_potential": {"cell_A": [[-3.233, 11.199, 0.0], [-12.932, 0.0, 0.0], [0.0, 0.0, 35.889]], "symbols": ["W", "S", "Se", "W", "S", "Se", "W", "S", "Se", "W", "S", "Se", "W", "S", "Se", "W", "S", "Se", "W", "S", "Se", "W", "S", "Se", "W", "S", "Se", "W", "S", "Se", "W", "S", "Se", "W", "S", "Se", "W", "S", "Se", "W", "S", "Se", "W", "S", "Se", "W", "S", "Se", "Se", "Se", "Se", "Se", "Se", "Se", "Se", "Se", "Se", "Se", "Se", "Zr", "Zr", "Zr", "Zr", "Zr", "Zr", "Zr", "Zr", "Zr", "Zr", "Zr", "Si", "Si", "Si", "Si", "Si", "Si", "Si", "Si", "Si", "Si", "Si", "Si", "Si", "Si", "Si", "Si", "Si", "Si", "Si", "Si", "Si", "Si", "Zr", "Zr", "Zr", "Zr", "Zr", "Zr", "Zr", "Zr", "Zr", "Zr", "Zr", "Se", "Se", "Se", "Se", "Se", "Se", "Se", "Se", "Se", "Se", "Se", "Se", "Se", "Se", "Se", "Se", "Se", "Se", "Se", "Se", "Se", "Se", "Zr", "Zr", "Zr", "Zr", "Zr", "Zr", "Zr", "Zr", "Zr", "Zr", "Zr", "Si", "Si", "Si", "Si", "Si", "Si", "Si", "Si", "Si", "Si", "Si", "Si", "Si", "Si", "Si", "Si", "Si", "Si", "Si", "Si", "Si", "Si", "Zr", "Zr", "Zr", "Zr", "Zr", "Zr", "Zr", "Zr", "Zr", "Zr", "Zr", "Se", "Se", "Se", "Se", "Se", "Se", "Se", "Se", "Se", "Se", "Se"], "positions_A": [[-20.521, 7.206, 27.34], [-20.514, 9.074, 28.867], [-20.529, 9.071, 25.641], [-22.138, 10.004, 27.347], [-22.128, 11.874, 28.872], [-22.148, 11.867, 25.651], [-23.756, 12.803, 27.354], [-23.745, 14.674, 28.878], [-23.764, 14.665, 25.657], [-25.373, 15.603, 27.358], [-25.364, 17.474, 28.882], [-25.376, 17.463, 25.661], [-17.29, 7.207, 27.328], [-17.295, 9.07, 28.862], [-17.28, 9.076, 25.633], [-18.905, 10.007, 27.326], [-18.908, 11.871, 28.858], [-18.9, 11.874, 25.626], [-20.521, 12.807, 27.326], [-20.521, 14.671, 28.858], [-20.523, 14.674, 25.625], [-22.138, 15.606, 27.332], [-22.134, 17.472, 28.862], [-22.143, 17.473, 25.632], [-14.057, 7.208, 27.35], [-14.063, 9.073, 28.881], [-14.048, 9.079, 25.658], [-15.674, 10.008, 27.344], [-15.681, 11.873, 28.876], [-15.66, 11.879, 25.653], [-17.29, 12.807, 27.336], [-17.299, 14.671, 28.869], [-17.275, 14.678, 25.647], [-18.908, 15.606, 27.33], [-18.914, 17.469, 28.865], [-18.894, 17.477, 25.64], [-10.824, 7.204, 27.36], [-10.818, 9.073, 28.886], [-10.824, 9.065, 25.662], [-12.438, 10.006, 27.359], [-12.438, 11.873, 28.889], [-12.439, 11.868, 25.662], [-14.055, 12.807, 27.357], [-14.059, 14.673, 28.889], [-14.054, 14.673, 25.661], [-15.672, 15.608, 27.354], [-15.678, 17.473, 28.885], [-15.669, 17.477, 25.66], [-6.169, 9.161, 22.075], [-4.114, 6.104, 22.075], [-2.059, 3.048, 22.07], [-0.001, -0.01, 22.066], [-11.169, 10.188, 22.072], [-9.11, 7.136, 22.067], [-7.05, 4.079, 22.064], [-4.992, 1.019, 22.068], [-14.105, 8.134, 22.068], [-12.046, 5.084, 22.073], [-9.991, 2.036, 22.078], [-6.61, 6.619, 20.952], [-4.553, 3.562, 20.952], [-2.495, 0.506, 20.952], [-3.67, 8.649, 20.952], [-11.606, 7.635, 20.95], [-9.549, 4.581, 20.95], [-7.493, 1.529, 20.951], [-8.668, 9.674, 20.951], [-1.612, 5.595, 20.952], [-12.487, 2.542, 20.954], [-13.663, 10.689, 20.951], [-5.142, 7.635, 18.8], [-3.084, 4.581, 18.8], [-1.026, 1.526, 18.8], [-15.134, 9.671, 18.8], [-10.139, 8.654, 18.8], [-8.081, 5.6, 18.799], [-6.024, 2.545, 18.799], [-7.2, 10.689, 18.8], [-13.077, 6.616, 18.8], [-11.02, 3.562, 18.801], [-8.963, 0.509, 18.8], [-7.642, 8.144, 18.81], [-5.584, 5.089, 18.81], [-3.527, 2.034, 18.81], [-4.702, 10.178, 18.81], [-12.638, 9.162, 18.811], [-10.581, 6.107, 18.811], [-8.524, 3.053, 18.811], [-6.467, -0.001, 18.811], [-2.644, 7.124, 18.811], [-13.519, 4.07, 18.812], [-11.462, 1.016, 18.812], [-6.172, 9.163, 16.647], [-4.115, 6.109, 16.647], [-2.057, 3.054, 16.647], [0.0, 0.0, 16.647], [-11.168, 10.181, 16.647], [-9.111, 7.127, 16.647], [-7.054, 4.072, 16.647], [-4.996, 1.018, 16.647], [-14.108, 8.145, 16.647], [-12.05, 5.091, 16.647], [-9.993, 2.036, 16.647], [-6.613, 6.618, 15.622], [-4.556, 3.564, 15.622], [-2.498, 0.509, 15.622], [-3.674, 8.654, 15.622], [-11.609, 7.636, 15.622], [-9.552, 4.582, 15.622], [-7.495, 1.527, 15.622], [-8.67, 9.672, 15.622], [-1.616, 5.6, 15.622], [-12.491, 2.545, 15.622], [-13.667, 10.69, 15.622], [-6.172, 9.163, 13.466], [-4.115, 6.109, 13.466], [-2.057, 3.054, 13.466], [0.0, 0.0, 13.466], [-11.168, 10.181, 13.466], [-9.111, 7.127, 13.466], [-7.054, 4.072, 13.466], [-4.996, 1.018, 13.466], [-14.108, 8.145, 13.466], [-12.05, 5.091, 13.466], [-9.993, 2.036, 13.466], [-6.613, 6.618, 12.439], [-4.556, 3.564, 12.439], [-2.498, 0.509, 12.439], [-3.674, 8.654, 12.439], [-11.609, 7.636, 12.439], [-9.552, 4.582, 12.439], [-7.495, 1.527, 12.439], [-8.67, 9.672, 12.439], [-1.616, 5.6, 12.439], [-12.491, 2.545, 12.439], [-13.667, 10.69, 12.439], [-5.143, 7.636, 10.278], [-3.086, 4.582, 10.278], [-1.029, 1.527, 10.278], [-15.136, 9.672, 10.278], [-10.14, 8.654, 10.278], [-8.082, 5.6, 10.278], [-6.025, 2.545, 10.278], [-7.201, 10.69, 10.278], [-13.079, 6.618, 10.278], [-11.022, 3.564, 10.278], [-8.964, 0.509, 10.278], [-7.642, 8.145, 10.278], [-5.584, 5.091, 10.278], [-3.527, 2.036, 10.278], [-4.702, 10.181, 10.278], [-12.638, 9.163, 10.278], [-10.581, 6.109, 10.278], [-8.523, 3.054, 10.278], [-6.466, 0.0, 10.278], [-2.645, 7.127, 10.278], [-13.52, 4.072, 10.278], [-11.462, 1.018, 10.278], [-6.172, 9.163, 8.128], [-4.115, 6.109, 8.128], [-2.057, 3.054, 8.128], [0.0, 0.0, 8.128], [-11.168, 10.181, 8.128], [-9.111, 7.127, 8.128], [-7.054, 4.072, 8.128], [-4.996, 1.018, 8.128], [-14.108, 8.145, 8.128], [-12.05, 5.091, 8.128], [-9.993, 2.036, 8.128], [-6.613, 6.618, 7.0], [-4.556, 3.564, 7.0], [-2.498, 0.509, 7.0], [-3.674, 8.654, 7.0], [-11.609, 7.636, 7.0], [-9.552, 4.582, 7.0], [-7.495, 1.527, 7.0], [-8.67, 9.672, 7.0], [-1.616, 5.6, 7.0], [-12.491, 2.545, 7.0], [-13.667, 10.69, 7.0]]}, "structure_after_dft": {"cell_A": [[-3.233, 11.199, 0.0], [-12.932, 0.0, 0.0], [0.0, 0.0, 35.889]], "symbols": ["W", "S", "Se", "W", "S", "Se", "W", "S", "Se", "W", "S", "Se", "W", "S", "Se", "W", "S", "Se", "W", "S", "Se", "W", "S", "Se", "W", "S", "Se", "W", "S", "Se", "W", "S", "Se", "W", "S", "Se", "W", "S", "Se", "W", "S", "Se", "W", "S", "Se", "W", "S", "Se", "Se", "Se", "Se", "Se", "Se", "Se", "Se", "Se", "Se", "Se", "Se", "Zr", "Zr", "Zr", "Zr", "Zr", "Zr", "Zr", "Zr", "Zr", "Zr", "Zr", "Si", "Si", "Si", "Si", "Si", "Si", "Si", "Si", "Si", "Si", "Si", "Si", "Si", "Si", "Si", "Si", "Si", "Si", "Si", "Si", "Si", "Si", "Zr", "Zr", "Zr", "Zr", "Zr", "Zr", "Zr", "Zr", "Zr", "Zr", "Zr", "Se", "Se", "Se", "Se", "Se", "Se", "Se", "Se", "Se", "Se", "Se", "Se", "Se", "Se", "Se", "Se", "Se", "Se", "Se", "Se", "Se", "Se", "Zr", "Zr", "Zr", "Zr", "Zr", "Zr", "Zr", "Zr", "Zr", "Zr", "Zr", "Si", "Si", "Si", "Si", "Si", "Si", "Si", "Si", "Si", "Si", "Si", "Si", "Si", "Si", "Si", "Si", "Si", "Si", "Si", "Si", "Si", "Si", "Zr", "Zr", "Zr", "Zr", "Zr", "Zr", "Zr", "Zr", "Zr", "Zr", "Zr", "Se", "Se", "Se", "Se", "Se", "Se", "Se", "Se", "Se", "Se", "Se"], "positions_A": [[-20.518, 7.209, 27.222], [-20.505, 9.078, 28.748], [-20.535, 9.074, 25.519], [-22.135, 10.008, 27.235], [-22.119, 11.879, 28.759], [-22.153, 11.87, 25.534], [-23.752, 12.806, 27.246], [-23.736, 14.679, 28.768], [-23.767, 14.665, 25.545], [-25.368, 15.606, 27.251], [-25.356, 17.479, 28.774], [-25.378, 17.463, 25.55], [-17.285, 7.209, 27.201], [-17.293, 9.072, 28.736], [-17.274, 9.08, 25.504], [-18.901, 10.009, 27.2], [-18.904, 11.873, 28.733], [-18.898, 11.879, 25.499], [-20.518, 12.809, 27.204], [-20.515, 14.674, 28.734], [-20.522, 14.677, 25.5], [-22.134, 15.609, 27.212], [-22.126, 17.476, 28.739], [-22.146, 17.476, 25.506], [-14.053, 7.215, 27.233], [-14.063, 9.079, 28.767], [-14.042, 9.088, 25.541], [-15.67, 10.014, 27.225], [-15.681, 11.878, 28.76], [-15.653, 11.888, 25.536], [-17.286, 12.812, 27.216], [-17.297, 14.675, 28.751], [-17.267, 14.685, 25.526], [-18.902, 15.61, 27.207], [-18.912, 17.473, 28.742], [-18.885, 17.482, 25.513], [-10.818, 7.207, 27.251], [-10.813, 9.078, 28.777], [-10.823, 9.066, 25.55], [-12.434, 10.01, 27.249], [-12.435, 11.877, 28.779], [-12.436, 11.872, 25.548], [-14.05, 12.812, 27.246], [-14.057, 14.678, 28.778], [-14.05, 14.679, 25.546], [-15.668, 15.614, 27.24], [-15.678, 17.479, 28.774], [-15.664, 17.484, 25.544], [-6.17, 9.166, 22.052], [-4.118, 6.109, 22.052], [-2.062, 3.049, 22.046], [-0.002, -0.013, 22.042], [-11.171, 10.192, 22.054], [-9.112, 7.141, 22.046], [-7.051, 4.083, 22.043], [-4.992, 1.024, 22.047], [-14.106, 8.128, 22.047], [-12.048, 5.079, 22.056], [-9.994, 2.036, 22.059], [-6.614, 6.623, 20.94], [-4.556, 3.565, 20.94], [-2.498, 0.507, 20.94], [-3.674, 8.649, 20.94], [-11.609, 7.635, 20.94], [-9.553, 4.582, 20.939], [-7.496, 1.53, 20.939], [-8.671, 9.678, 20.939], [-1.616, 5.595, 20.939], [-12.49, 2.542, 20.939], [-13.666, 10.689, 20.94], [-5.144, 7.636, 18.794], [-3.086, 4.581, 18.794], [-1.029, 1.526, 18.794], [-15.136, 9.67, 18.795], [-10.14, 8.656, 18.795], [-8.083, 5.601, 18.795], [-6.025, 2.546, 18.794], [-7.2, 10.691, 18.794], [-13.078, 6.616, 18.795], [-11.021, 3.563, 18.795], [-8.965, 0.51, 18.796], [-7.642, 8.147, 18.806], [-5.584, 5.092, 18.806], [-3.527, 2.036, 18.806], [-4.702, 10.18, 18.806], [-12.638, 9.163, 18.807], [-10.581, 6.109, 18.807], [-8.524, 3.055, 18.807], [-6.466, 0.002, 18.806], [-2.645, 7.125, 18.806], [-13.52, 4.071, 18.806], [-11.462, 1.017, 18.807], [-6.172, 9.163, 16.644], [-4.115, 6.109, 16.644], [-2.057, 3.054, 16.644], [0.0, 0.0, 16.644], [-11.168, 10.181, 16.644], [-9.111, 7.127, 16.644], [-7.054, 4.072, 16.644], [-4.996, 1.018, 16.644], [-14.108, 8.145, 16.644], [-12.05, 5.091, 16.644], [-9.993, 2.036, 16.644], [-6.613, 6.618, 15.635], [-4.556, 3.564, 15.635], [-2.498, 0.509, 15.635], [-3.674, 8.654, 15.635], [-11.609, 7.636, 15.635], [-9.552, 4.582, 15.635], [-7.495, 1.527, 15.635], [-8.67, 9.672, 15.635], [-1.616, 5.6, 15.635], [-12.491, 2.545, 15.635], [-13.667, 10.69, 15.635], [-6.172, 9.163, 13.537], [-4.115, 6.109, 13.537], [-2.057, 3.054, 13.537], [0.0, 0.0, 13.537], [-11.168, 10.181, 13.537], [-9.111, 7.127, 13.537], [-7.054, 4.072, 13.537], [-4.996, 1.018, 13.537], [-14.108, 8.145, 13.537], [-12.05, 5.091, 13.537], [-9.993, 2.036, 13.537], [-6.613, 6.618, 12.528], [-4.556, 3.564, 12.528], [-2.498, 0.509, 12.528], [-3.674, 8.654, 12.528], [-11.609, 7.636, 12.528], [-9.552, 4.582, 12.528], [-7.495, 1.527, 12.528], [-8.67, 9.672, 12.528], [-1.616, 5.6, 12.528], [-12.491, 2.545, 12.528], [-13.667, 10.69, 12.528], [-5.143, 7.636, 10.372], [-3.086, 4.582, 10.372], [-1.029, 1.527, 10.372], [-15.136, 9.672, 10.372], [-10.14, 8.654, 10.372], [-8.082, 5.6, 10.372], [-6.025, 2.545, 10.372], [-7.201, 10.69, 10.372], [-13.079, 6.618, 10.372], [-11.022, 3.564, 10.372], [-8.964, 0.509, 10.372], [-7.642, 8.145, 10.372], [-5.584, 5.091, 10.372], [-3.527, 2.036, 10.372], [-4.702, 10.181, 10.372], [-12.638, 9.163, 10.372], [-10.581, 6.109, 10.372], [-8.523, 3.054, 10.372], [-6.466, 0.0, 10.372], [-2.645, 7.127, 10.372], [-13.52, 4.072, 10.372], [-11.462, 1.018, 10.372], [-6.172, 9.163, 8.231], [-4.115, 6.109, 8.231], [-2.057, 3.054, 8.231], [0.0, 0.0, 8.231], [-11.168, 10.181, 8.231], [-9.111, 7.127, 8.231], [-7.054, 4.072, 8.231], [-4.996, 1.018, 8.231], [-14.108, 8.145, 8.231], [-12.05, 5.091, 8.231], [-9.993, 2.036, 8.231], [-6.613, 6.618, 7.116], [-4.556, 3.564, 7.116], [-2.498, 0.509, 7.116], [-3.674, 8.654, 7.116], [-11.609, 7.636, 7.116], [-9.552, 4.582, 7.116], [-7.495, 1.527, 7.116], [-8.67, 9.672, 7.116], [-1.616, 5.6, 7.116], [-12.491, 2.545, 7.116], [-13.667, 10.69, 7.116]]}}], "notes_on_the_results": {"notes": ["the sheet is polar, so its ionisation energy and affinity are those of the side that faces the contact; on the free sheet's far side the vacuum level differs from that side's by +0.71 eV, in r²SCAN"]}, "run_times": ["starting structure from the learned potential PET-MAD (180 atoms): 93 s on 16 vCPUs (AMD EPYC).", "r²SCAN+rVV10 relaxation in our DFT code (180 atoms): 1,923 s on 60 vCPUs (AMD EPYC).", "r²SCAN+rVV10 single point in our DFT code (180 atoms): 330 s on 60 vCPUs (AMD EPYC).", "r²SCAN+rVV10 single points on the whole and its two parts in our DFT code (180 atoms): 270 s on 60 vCPUs (AMD EPYC)."]}